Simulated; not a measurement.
{"formula": "Mg3InGaO6", "space_group": "R3m", "property": "dielectric response", "method": {"name": "r²SCAN perturbation theory, at 0 K", "program": "dft", "known_error": "In our tests against measurements, in r²SCAN, electronic permittivities of main-group and closed-shell compounds were typically 4% too high (65 crystals), and static ones under 20 were 4% off (85, mostly measured at room temperature)."}, "notes": ["The indices and the reflectance, at normal incidence, hold well below the gap and above the vibrations, and the polarisability is by Clausius and Mossotti's relation. A single permittivity is a mean over directions, and the single index and the reflectance follow from the mean electronic permittivity. The principal indices are listed lowest first, and the birefringence is their spread.", "Tensors have x along a and y in the plane of a and b, and a Born tensor is that of the atom at its site's listed position, with a row for each direction of the field. An element's sites are numbered in the structure's order.", "The listed frequencies are harmonic, at Γ and transverse, with each degenerate set given once. Stability away from Γ wasn't calculated.", "The static permittivity is for a cell that keeps its shape, so it leaves out any part from a piezoelectric strain.", "The remaining notes are on the crystal's structure and ground state.", "The gap in r²SCAN is typically 20 to 30% too narrow, by our tests."], "values": {"static_permittivity": 8.44, "electronic_permittivity": 3.33, "ionic_permittivity": 5.11, "refractive_index": 1.82, "principal_refractive_indices": [1.789, 1.842, 1.842], "birefringence": 0.053, "reflectance_below_the_gap": 0.085, "electronic_polarisability_Å3_per_formula_unit": 13.5, "static_permittivity_tensor": [[8.0, 0, 0], [0, 8.0, 0], [0, 0, 9.31]], "electronic_permittivity_tensor": [[3.39, 0, 0], [0, 3.39, 0], [0, 0, 3.2]], "born_charges_e": [{"site": "Mg1", "mean": 1.93, "tensor": [[1.8, 0, 0], [0, 1.8, 0], [0, 0, 2.21]]}, {"site": "Mg2", "mean": 1.89, "tensor": [[1.8, 0, 0], [0, 1.8, 0], [0, 0, 2.07]]}, {"site": "Mg3", "mean": 1.95, "tensor": [[1.81, 0, 0], [0, 1.81, 0], [0, 0, 2.22]]}, {"site": "In", "mean": 3.11, "tensor": [[3.51, 0, 0], [0, 3.51, 0], [0, 0, 2.31]]}, {"site": "Ga", "mean": 2.83, "tensor": [[2.86, 0, 0], [0, 2.86, 0], [0, 0, 2.77]]}, {"site": "O1", "mean": -2.02, "tensor": [[-2.26, 0, 0], [0, -2.26, 0], [0, 0, -1.53]]}, {"site": "O2", "mean": -1.9, "tensor": [[-1.83, 0, 0], [0, -1.83, 0], [0, 0, -2.06]]}, {"site": "O3", "mean": -1.85, "tensor": [[-1.72, 0, 0], [0, -1.72, 0], [0, 0, -2.09]]}, {"site": "O4", "mean": -1.85, "tensor": [[-1.72, 0, 0], [0, -1.72, 0], [0, 0, -2.13]]}, {"site": "O5", "mean": -2.04, "tensor": [[-2.13, 0, 0], [0, -2.13, 0], [0, 0, -1.88]]}, {"site": "O6", "mean": -2.05, "tensor": [[-2.12, 0, 0], [0, -2.12, 0], [0, 0, -1.9]]}], "infrared_active_frequencies_cm-1": [64, 114, 126, 174, 207, 223, 328, 334, 342, 381, 403, 479, 511, 531, 539, 572, 590, 626, 663, 699], "permittivity_that_each_adds": [0.11, 0.01, 0.72, 0.01, 0.02, 0.01, 0.95, 0.12, 0.56, 0.19, 0.54, 0.36, 0.82, 0.2, 0.45, 0.02, 0.01, 0.0, 0.0, 0.0], "other_optical_frequencies_cm-1": [], "highest_polar_longitudinal_frequency_cm-1": 705}, "structure": {"cell": {"a": 3.319, "c": 40.596}, "sites": [["Mg", "3a", 0, 0, 0], ["Mg", "3a", 0, 0, 0.1208], ["Mg", "3a", 0, 0, 0.5169], ["In", "3a", 0, 0, 0.2584], ["Ga", "3a", 0, 0, 0.3941], ["O", "3a", 0, 0, 0.0612], ["O", "3a", 0, 0, 0.1692], ["O", "3a", 0, 0, 0.3467], ["O", "3a", 0, 0, 0.4418], ["O", "3a", 0, 0, 0.5654], ["O", "3a", 0, 0, 0.9519]], "relaxed_in": "r²SCAN", "starting_structure": "a calculated one, made by putting other elements into a structure from the Materials Project or the Crystallography Open Database and relaxing it with the learned potential PET-OMat"}, "ground_state": {"method": "r²SCAN", "program": "dft", "energy_above_hull_meV_per_atom": 52, "magnetic_order": "none"}, "notes_on_the_results": {"notes": ["Of the 5.11 that the ions add to the mean permittivity, 0.95 comes from the vibration at 328 cm⁻¹ (kinetic energy 89% O and 11% In), 0.82 from that at 511 cm⁻¹ (66% O and 30% Mg) and 0.72 from that at 126 cm⁻¹ (40% In, 28% Ga and 27% O). The lowest vibration that adds 0.1 or more is at 64 cm⁻¹ (46% In, 23% Ga and 21% O), and adds 0.11. The polar vibrations' mean frequency, weighted by what each adds and taken over inverse squares, is 224 cm⁻¹.", "The lowest optical vibration's kinetic energy is 46% In, 23% Ga and 21% O, and the highest one's 69% O and 31% Mg."]}, "run_times": {"this_property": ["r²SCAN DFPT Γ-point phonons, permittivity and Born charges with their ground state (11 atoms, 128 k-points, further k-points of its own for the field's response): 50 s on 4 vCPUs (AMD EPYC 9R45)."]}}